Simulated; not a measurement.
{"material": "amorphous Ti₀.₇Hf₀.₃O₁.₄₅N₀.₃₆ on InGaSb₂", "family": "amorphous insulators on silicon, germanium and other cubic channels", "design": {"channel": "InGaSb2", "host": "Ti", "guest": "Hf", "share": 0.3, "nitrogen": 0.2}, "what": "one periodic stack of amorphous Ti₀.₇Hf₀.₃O₁.₄₅N₀.₃₆ and InGaSb₂(001), with two interfaces", "formula": "Ga24Hf18In24Ti42N24O96Sb40", "method": "A stack is periodic, with two abrupt interfaces on InGaSb₂(001), and has no native oxide, interlayer, hydrogen or fixed charge. Both of the channel's faces end in Ga and In. The insulator has just enough extra anions to take the electrons of the faces' cut bonds. The channel is an unstrained, ordered cell of eight atoms, and not a random alloy. The insulator was melted and quenched between the faces by the learned potential PET-MAD, with every mass set to 25 u, under restraints that keep the channel whole, its back bonds free of anions, the anions apart and the film unpolarised. Then r²SCAN relaxed it for up to about eight steps at one k-point, with the channel's inner planes held, and lined up the two sides by the potentials at their atoms. The insulator's edges are medians over 6 cells of the glass alone, which PET-MAD quenched and r²SCAN relaxed. They are from PBE0 with 1/ε∞ of exact exchange, in one snapshot of PET-MAD's zero-point and 300 K vibrations. The channel's edges are HSE06's at r²SCAN's lattice, with the valence edge raised as spin–orbit coupling raises r²SCAN's. The code is our DFT code, but for the channel's lattice and spin–orbit shift and the glass's ε∞, which are VASP's.", "check_against_measurements": {"summary": "This method failed its check, against internal photoemission from one group on 12 channels and photoemission from seven groups on silicon. Between channels, a change in the insulator's conduction edge over the channel's valence edge was 0.68 eV off (root mean square), where 0.5 was allowed and predicting no change gives 0.70. A change of insulator was 0.69 eV off for electrons, against 0.64, and 0.87 for holes, against 0.92. Without silica, both were about twice as far off as predicting no change. Against internal photoemission, the conduction edges of insulators other than silica lay 0.5 eV too low on silicon, on average, and 0.5 eV too high on germanium. Barriers for holes were 0.7 eV too high on average, and Al₂O₃'s and HfO₂'s on silicon 0.9 to 2.3 eV too high. Nine of the alloy channels weren't compared, SiGe among them. The channel's gap, which the barrier for electrons subtracts, is unchecked, as are the density, the permittivity and the bonds.", "properties": {}}, "caveats": ["The potential feels no long-range field, and it sets where the ions near the interface end up, and so the interface's dipole. Melting eight pairs again in r²SCAN moved their mean barriers by up to 0.7 eV, and the standard errors leave that out.", "A stack has a gap if r²SCAN gives it over 0.3 eV at its one k-point. The others are averaged in, and the mean is unsound if they are the majority.", "By our own rule, a cell is partly crystallised if its cations' strongest Bragg peak is over half a perfect crystal's. Glassy ones have 0.15 to 0.4 of it, and some lie between.", "The hybrid's gaps of these glasses can miss those of real films by about 2 eV either way. Silica's is 9.9 eV against a measured 8.9 (Afanas'ev and Stesmans, 2000)."], "caution": "Some of these results are doubtful; see the notes after them.", "this_stack": {"electron_barrier_ev": 1.417, "hole_barrier_ev": 2.189, "r2scan_gap_at_one_k_point_ev": 1.025}, "mean_of_all_stacks": {"electron_barrier_ev": 1.281, "hole_barrier_ev": 2.321, "percent_with_a_gap": 100.0}, "partly_crystallised": false, "strongest_bragg_peak_of_the_cations": 0.2, "mean_atom_of_the_channel_faces": {"bonds_to_insulator_anions": 2.188, "bonds_to_insulator_cations": 0.375, "bonds_along_the_face": 0.0, "share_with_under_four_bonds": 0.0}, "largest_force_left_ev_angstrom": 0.084, "quench_ps": 13.8, "structure_from_learned_potential": {"lattice_angstrom": [[12.697, 0.0, 0.0], [0.0, 12.697, 0.0], [0.0, 0.0, 32.497]], "sites_fractional": [["Ga", 0.0148, 0.0391, 0.4893], ["In", 0.2221, 0.23, 0.4884], ["Ga", 0.9688, 0.4762, 0.4788], ["In", 0.2523, 0.76, 0.4827], ["Ga", 0.4707, 0.978, 0.4817], ["In", 0.7625, 0.2742, 0.4986], ["Ga", 0.521, 0.5178, 0.4912], ["In", 0.7135, 0.7184, 0.4923], ["Sb", 0.1042, 0.3616, 0.4352], ["Sb", 0.3744, 0.1275, 0.4391], ["Sb", 0.1023, 0.8779, 0.4409], ["Sb", 0.3883, 0.6231, 0.4393], ["Sb", 0.6077, 0.3634, 0.4442], ["Sb", 0.8752, 0.1361, 0.4413], ["Sb", 0.6129, 0.8672, 0.44], ["Sb", 0.8749, 0.6322, 0.4389], ["Ga", 0.9912, 0.2419, 0.3874], ["In", 0.2443, 0.9945, 0.3916], ["Ga", 0.9968, 0.7493, 0.3905], ["In", 0.2476, 0.4967, 0.3925], ["Ga", 0.4966, 0.2472, 0.3911], ["In", 0.7499, 0.9983, 0.3928], ["Ga", 0.4975, 0.7485, 0.3896], ["In", 0.743, 0.4935, 0.3937], ["Sb", 0.1164, 0.125, 0.3419], ["Sb", 0.3836, 0.375, 0.3419], ["Sb", 0.1164, 0.625, 0.3419], ["Sb", 0.3836, 0.875, 0.3419], ["Sb", 0.6164, 0.125, 0.3419], ["Sb", 0.8836, 0.375, 0.3419], ["Sb", 0.6164, 0.625, 0.3419], ["Sb", 0.8836, 0.875, 0.3419], ["Ga", 0.0, 0.0, 0.293], ["In", 0.25, 0.25, 0.293], ["Ga", 0.0, 0.5, 0.293], ["In", 0.25, 0.75, 0.293], ["Ga", 0.5, 0.0, 0.293], ["In", 0.75, 0.25, 0.293], ["Ga", 0.5, 0.5, 0.293], ["In", 0.75, 0.75, 0.293], ["Sb", 0.1164, 0.375, 0.2442], ["Sb", 0.3836, 0.125, 0.2442], ["Sb", 0.1164, 0.875, 0.2442], ["Sb", 0.3836, 0.625, 0.2442], ["Sb", 0.6164, 0.375, 0.2442], ["Sb", 0.8836, 0.125, 0.2442], ["Sb", 0.6164, 0.875, 0.2442], ["Sb", 0.8836, 0.625, 0.2442], ["Ga", 0.0, 0.25, 0.1954], ["In", 0.25, 0.0, 0.1954], ["Ga", 0.0, 0.75, 0.1954], ["In", 0.25, 0.5, 0.1954], ["Ga", 0.5, 0.25, 0.1954], ["In", 0.75, 0.0, 0.1954], ["Ga", 0.5, 0.75, 0.1954], ["In", 0.75, 0.5, 0.1954], ["Sb", 0.1164, 0.125, 0.1465], ["Sb", 0.3836, 0.375, 0.1465], ["Sb", 0.1164, 0.625, 0.1465], ["Sb", 0.3836, 0.875, 0.1465], ["Sb", 0.6164, 0.125, 0.1465], ["Sb", 0.8836, 0.375, 0.1465], ["Sb", 0.6164, 0.625, 0.1465], ["Sb", 0.8836, 0.875, 0.1465], ["Ga", 0.0004, 0.0001, 0.0959], ["In", 0.2499, 0.2507, 0.0982], ["Ga", 0.005, 0.4925, 0.0985], ["In", 0.2606, 0.7435, 0.0968], ["Ga", 0.4951, 0.0052, 0.0993], ["In", 0.7522, 0.2508, 0.0936], ["Ga", 0.5047, 0.4925, 0.0954], ["In", 0.7575, 0.7425, 0.1026], ["Sb", 0.1321, 0.3847, 0.0479], ["Sb", 0.3733, 0.119, 0.0495], ["Sb", 0.1282, 0.8759, 0.0485], ["Sb", 0.4057, 0.6296, 0.0478], ["Sb", 0.6199, 0.3753, 0.0394], ["Sb", 0.8992, 0.1335, 0.0443], ["Sb", 0.6362, 0.8862, 0.0602], ["Sb", 0.8836, 0.6178, 0.0547], ["Ga", 0.0486, 0.244, 0.9976], ["In", 0.2355, 0.0069, 0.9917], ["Ga", 0.0278, 0.7226, 0.0111], ["In", 0.2401, 0.542, 0.9996], ["Ga", 0.4578, 0.2655, 0.0011], ["In", 0.7594, 0.9983, 0.0043], ["Ga", 0.5729, 0.7428, 0.0104], ["In", 0.7386, 0.5415, 0.9952], ["N", 0.5208, 0.2193, 0.7716], ["Ti", 0.0941, 0.6008, 0.8403], ["Ti", 0.5589, 0.4654, 0.8582], ["O", 0.4994, 0.3927, 0.6149], ["Ti", 0.3565, 0.9103, 0.5525], ["N", 0.3339, 0.2611, 0.6092], ["O", 0.6917, 0.0009, 0.5721], ["O", 0.6653, 0.5221, 0.5963], ["O", 0.1199, 0.1167, 0.5158], ["O", 0.369, 0.9245, 0.6123], ["Ti", 0.998, 0.6089, 0.9416], ["O", 0.5729, 0.137, 0.8653], ["O", 0.2664, 0.9897, 0.6955], ["Hf", 0.9301, 0.8765, 0.7374], ["O", 0.2777, 0.7971, 0.9187], ["Ti", 0.9103, 0.857, 0.5541], ["Ti", 0.525, 0.3686, 0.7803], ["O", 0.8838, 0.8785, 0.803], ["Ti", 0.0703, 0.1228, 0.926], ["O", 0.4113, 0.5169, 0.8696], ["Hf", 0.905, 0.3803, 0.6833], ["O", 0.0031, 0.4478, 0.6448], ["Ti", 0.9891, 0.6074, 0.565], ["Ti", 0.2157, 0.6734, 0.7207], ["O", 0.3679, 0.7141, 0.8267], ["Ti", 0.1868, 0.2642, 0.6209], ["Ti", 0.2508, 0.1244, 0.8291], ["Ti", 0.6109, 0.9757, 0.8572], ["O", 0.1966, 0.7896, 0.6916], ["O", 0.482, 0.7737, 0.968], ["Ti", 0.7597, 0.3621, 0.7877], ["Ti", 0.8666, 0.95, 0.9061], ["N", 0.7481, 0.9845, 0.8721], ["N", 0.3605, 0.6521, 0.7191], ["N", 0.8196, 0.7829, 0.89], ["Ti", 0.4228, 0.1397, 0.7421], ["O", 0.6325, 0.7395, 0.5525], ["O", 0.9949, 0.976, 0.5422], ["Ti", 0.676, 0.8477, 0.678], ["Ti", 0.622, 0.5802, 0.7585], ["Ti", 0.7822, 0.11, 0.5848], ["O", 0.224, 0.5333, 0.8452], ["Hf", 0.1479, 0.77, 0.586], ["O", 0.0163, 0.2492, 0.942], ["O", 0.8499, 0.4191, 0.5045], ["Ti", 0.1374, 0.4919, 0.6429], ["Ti", 0.8481, 0.9474, 0.6479], ["Ti", 0.1683, 0.0282, 0.7402], ["Ti", 0.6243, 0.1882, 0.8134], ["O", 0.4854, 0.1321, 0.6341], ["O", 0.1212, 0.1313, 0.8699], ["O", 0.9245, 0.219, 0.6821], ["O", 0.3511, 0.2317, 0.7064], ["O", 0.0014, 0.879, 0.8789], ["N", 0.1133, 0.1351, 0.6215], ["N", 0.3809, 0.4222, 0.6848], ["O", 0.5129, 0.5467, 0.9524], ["Hf", 0.6588, 0.3636, 0.62], ["O", 0.9589, 0.6713, 0.8251], ["Ti", 0.4184, 0.8416, 0.9279], ["N", 0.4594, 0.7266, 0.8936], ["Ti", 0.1696, 0.4377, 0.5516], ["Ti", 0.5736, 0.6118, 0.5726], ["O", 0.1316, 0.0848, 0.7945], ["Hf", 0.3933, 0.3765, 0.5645], ["O", 0.0475, 0.5698, 0.8907], ["O", 0.5452, 0.7026, 0.7785], ["Ti", 0.8422, 0.174, 0.7424], ["O", 0.7108, 0.1459, 0.7182], ["Ti", 0.8145, 0.7457, 0.9437], ["Ti", 0.5024, 0.0467, 0.9495], ["O", 0.3601, 0.8857, 0.4935], ["O", 0.6517, 0.4237, 0.7518], ["O", 0.8744, 0.3169, 0.7451], ["O", 0.7709, 0.405, 0.6583], ["N", 0.6398, 0.3443, 0.8241], ["O", 0.2898, 0.5598, 0.9356], ["O", 0.1438, 0.1399, 0.98], ["Ti", 0.652, 0.0061, 0.7428], ["Ti", 0.53, 0.7064, 0.8395], ["Ti", 0.0222, 0.1474, 0.8229], ["N", 0.8934, 0.0682, 0.6197], ["Ti", 0.2822, 0.3595, 0.7209], ["O", 0.4666, 0.1902, 0.9469], ["Ti", 0.0051, 0.1081, 0.6615], ["O", 0.4521, 0.335, 0.8339], ["Ti", 0.754, 0.4877, 0.5434], ["Hf", 0.1361, 0.03, 0.573], ["N", 0.8336, 0.8476, 0.6033], ["Hf", 0.8124, 0.0293, 0.8119], ["Ti", 0.2682, 0.8872, 0.6596], ["O", 0.5352, 0.3736, 0.9047], ["O", 0.3545, 0.3963, 0.7696], ["O", 0.5159, 0.9504, 0.9058], ["O", 0.4201, 0.7801, 0.5629], ["O", 0.1665, 0.9885, 0.9313], ["O", 0.5228, 0.0614, 0.7141], ["O", 0.3202, 0.0862, 0.7751], ["O", 0.4725, 0.0069, 0.5397], ["O", 0.8145, 0.8245, 0.6898], ["Ti", 0.0202, 0.3867, 0.7714], ["N", 0.7673, 0.1961, 0.7947], ["O", 0.2338, 0.9203, 0.8378], ["Ti", 0.5682, 0.6536, 0.9264], ["O", 0.955, 0.7251, 0.7411], ["O", 0.5302, 0.5151, 0.8018], ["Hf", 0.4506, 0.2335, 0.885], ["O", 0.9662, 0.752, 0.9557], ["O", 0.416, 0.8248, 0.6764], ["N", 0.4708, 0.638, 0.6199], ["O", 0.95, 0.4858, 0.7281], ["N", 0.7044, 0.9858, 0.6652], ["O", 0.3877, 0.9682, 0.9655], ["O", 0.009, 0.2871, 0.8118], ["O", 0.5875, 0.8338, 0.8425], ["Hf", 0.3073, 0.3987, 0.8334], ["O", 0.9502, 0.0435, 0.9334], ["O", 0.7933, 0.8427, 0.5243], ["O", 0.1814, 0.7023, 0.7763], ["O", 0.207, 0.8853, 0.5476], ["O", 0.4717, 0.2497, 0.5447], ["O", 0.7526, 0.6256, 0.7639], ["O", 0.0516, 0.5156, 0.5258], ["Hf", 0.4433, 0.5691, 0.6773], ["N", 0.4563, 0.5309, 0.5449], ["O", 0.0819, 0.9185, 0.748], ["O", 0.2393, 0.2621, 0.8217], ["O", 0.6161, 0.0456, 0.9786], ["O", 0.2742, 0.7296, 0.619], ["O", 0.8531, 0.5733, 0.5675], ["N", 0.0889, 0.6015, 0.9851], ["O", 0.3464, 0.8572, 0.7661], ["O", 0.1844, 0.3534, 0.6656], ["N", 0.2601, 0.4881, 0.5943], ["O", 0.8454, 0.461, 0.8038], ["O", 0.2264, 0.6787, 0.5392], ["Hf", 0.4539, 0.7805, 0.7359], ["O", 0.286, 0.0679, 0.5629], ["O", 0.0991, 0.115, 0.7086], ["O", 0.3722, 0.3732, 0.9845], ["N", 0.6379, 0.0252, 0.8], ["O", 0.5992, 0.8672, 0.7274], ["O", 0.9584, 0.9735, 0.6854], ["O", 0.0494, 0.5136, 0.7969], ["O", 0.8271, 0.1683, 0.5392], ["N", 0.6049, 0.8204, 0.6265], ["Ti", 0.9141, 0.7938, 0.8469], ["Hf", 0.161, 0.8807, 0.8882], ["O", 0.7072, 0.3541, 0.5589], ["O", 0.9372, 0.0976, 0.7738], ["N", 0.6124, 0.602, 0.8729], ["O", 0.7942, 0.9787, 0.7484], ["O", 0.1676, 0.5597, 0.6894], ["O", 0.701, 0.2024, 0.6176], ["Hf", 0.62, 0.1314, 0.6656], ["O", 0.1415, 0.3617, 0.7463], ["O", 0.5767, 0.6017, 0.7058], ["Hf", 0.4241, 0.1318, 0.5786], ["O", 0.5767, 0.2892, 0.6721], ["Hf", 0.908, 0.5969, 0.7695], ["O", 0.354, 0.1172, 0.8677], ["Hf", 0.4011, 0.4438, 0.9317], ["Ti", 0.4615, 0.7974, 0.6221], ["Ti", 0.433, 0.3022, 0.6552], ["O", 0.9229, 0.0769, 0.8529], ["Hf", 0.3099, 0.6495, 0.8832], ["O", 0.8555, 0.5848, 0.9481], ["Hf", 0.3396, 0.6248, 0.5778], ["O", 0.1443, 0.9074, 0.6206], ["O", 0.3238, 0.3366, 0.8939], ["Ti", 0.2638, 0.7965, 0.8051], ["N", 0.677, 0.6905, 0.9704], ["O", 0.085, 0.6158, 0.6076], ["Ti", 0.6969, 0.8573, 0.58], ["N", 0.0055, 0.7462, 0.5516], ["N", 0.6552, 0.5642, 0.5131], ["N", 0.2672, 0.3632, 0.5232], ["O", 0.8054, 0.8969, 0.9559], ["O", 0.1707, 0.7268, 0.8582], ["O", 0.1078, 0.3391, 0.5837]]}, "structure_after_r2scan": {"lattice_angstrom": [[12.697, 0.0, 0.0], [0.0, 12.697, 0.0], [0.0, 0.0, 32.497]], "sites_fractional": [["Ga", 0.0194, 0.044, 0.4883], ["In", 0.2269, 0.2349, 0.4882], ["Ga", 0.9742, 0.4775, 0.4775], ["In", 0.2563, 0.768, 0.4816], ["Ga", 0.4765, 0.9842, 0.4803], ["In", 0.7675, 0.2766, 0.4977], ["Ga", 0.5271, 0.5244, 0.4898], ["In", 0.721, 0.7214, 0.4911], ["Sb", 0.1075, 0.3625, 0.4347], ["Sb", 0.3786, 0.1333, 0.4387], ["Sb", 0.1034, 0.8817, 0.4404], ["Sb", 0.3907, 0.628, 0.4392], ["Sb", 0.6097, 0.3657, 0.4443], ["Sb", 0.8785, 0.1392, 0.4408], ["Sb", 0.6153, 0.8674, 0.4398], ["Sb", 0.8806, 0.6345, 0.4385], ["Ga", 0.9935, 0.2438, 0.3868], ["In", 0.2477, 0.998, 0.392], ["Ga", 0.9993, 0.7517, 0.3897], ["In", 0.2504, 0.4991, 0.3927], ["Ga", 0.5002, 0.2511, 0.3903], ["In", 0.7515, 0.9994, 0.3932], ["Ga", 0.4992, 0.751, 0.3888], ["In", 0.7456, 0.4958, 0.394], ["Sb", 0.1164, 0.125, 0.3419], ["Sb", 0.3836, 0.375, 0.3419], ["Sb", 0.1164, 0.625, 0.3419], ["Sb", 0.3836, 0.875, 0.3419], ["Sb", 0.6164, 0.125, 0.3419], ["Sb", 0.8836, 0.375, 0.3419], ["Sb", 0.6164, 0.625, 0.3419], ["Sb", 0.8836, 0.875, 0.3419], ["Ga", 0.0, 0.0, 0.293], ["In", 0.25, 0.25, 0.293], ["Ga", 0.0, 0.5, 0.293], ["In", 0.25, 0.75, 0.293], ["Ga", 0.5, 0.0, 0.293], ["In", 0.75, 0.25, 0.293], ["Ga", 0.5, 0.5, 0.293], ["In", 0.75, 0.75, 0.293], ["Sb", 0.1164, 0.375, 0.2442], ["Sb", 0.3836, 0.125, 0.2442], ["Sb", 0.1164, 0.875, 0.2442], ["Sb", 0.3836, 0.625, 0.2442], ["Sb", 0.6164, 0.375, 0.2442], ["Sb", 0.8836, 0.125, 0.2442], ["Sb", 0.6164, 0.875, 0.2442], ["Sb", 0.8836, 0.625, 0.2442], ["Ga", 0.0, 0.25, 0.1954], ["In", 0.25, 0.0, 0.1954], ["Ga", 0.0, 0.75, 0.1954], ["In", 0.25, 0.5, 0.1954], ["Ga", 0.5, 0.25, 0.1954], ["In", 0.75, 0.0, 0.1954], ["Ga", 0.5, 0.75, 0.1954], ["In", 0.75, 0.5, 0.1954], ["Sb", 0.1164, 0.125, 0.1465], ["Sb", 0.3836, 0.375, 0.1465], ["Sb", 0.1164, 0.625, 0.1465], ["Sb", 0.3836, 0.875, 0.1465], ["Sb", 0.6164, 0.125, 0.1465], ["Sb", 0.8836, 0.375, 0.1465], ["Sb", 0.6164, 0.625, 0.1465], ["Sb", 0.8836, 0.875, 0.1465], ["Ga", 0.0003, 0.9999, 0.096], ["In", 0.2484, 0.2519, 0.0975], ["Ga", 0.0044, 0.4924, 0.0987], ["In", 0.2584, 0.7462, 0.0967], ["Ga", 0.4913, 0.0084, 0.0996], ["In", 0.7515, 0.2511, 0.0934], ["Ga", 0.504, 0.4919, 0.0956], ["In", 0.7528, 0.7479, 0.103], ["Sb", 0.1267, 0.383, 0.0461], ["Sb", 0.3684, 0.1169, 0.048], ["Sb", 0.1252, 0.8752, 0.0465], ["Sb", 0.4008, 0.6268, 0.0476], ["Sb", 0.6158, 0.3733, 0.0391], ["Sb", 0.8971, 0.1313, 0.0437], ["Sb", 0.6263, 0.8858, 0.0597], ["Sb", 0.8796, 0.6192, 0.0565], ["Ga", 0.0433, 0.2391, 0.9961], ["In", 0.2323, 0.0062, 0.9889], ["Ga", 0.0205, 0.7208, 0.0117], ["In", 0.2353, 0.5408, 0.9994], ["Ga", 0.4533, 0.2646, 0.0002], ["In", 0.7518, 0.9977, 0.006], ["Ga", 0.5632, 0.7387, 0.0114], ["In", 0.7347, 0.5395, 0.9986], ["N", 0.5233, 0.2235, 0.7722], ["Ti", 0.0848, 0.5969, 0.8441], ["Ti", 0.5579, 0.4661, 0.8585], ["O", 0.5041, 0.4025, 0.616], ["Ti", 0.3607, 0.9185, 0.5503], ["N", 0.3421, 0.2671, 0.6095], ["O", 0.6943, 0.0054, 0.5717], ["O", 0.6738, 0.5247, 0.5944], ["O", 0.124, 0.1218, 0.5146], ["O", 0.3746, 0.9327, 0.6107], ["Ti", 0.9917, 0.6052, 0.9427], ["O", 0.5744, 0.1385, 0.866], ["O", 0.272, 0.9933, 0.6951], ["Hf", 0.9336, 0.8838, 0.7376], ["O", 0.2746, 0.7981, 0.9168], ["Ti", 0.9169, 0.8619, 0.5524], ["Ti", 0.5198, 0.3727, 0.7799], ["O", 0.885, 0.8845, 0.8024], ["Ti", 0.0667, 0.1221, 0.9234], ["O", 0.4072, 0.5193, 0.869], ["Hf", 0.9027, 0.386, 0.6838], ["O", 0.0027, 0.4538, 0.6469], ["Ti", 0.994, 0.6127, 0.5619], ["Ti", 0.2193, 0.6778, 0.7175], ["O", 0.3628, 0.7136, 0.8263], ["Ti", 0.1939, 0.2709, 0.6202], ["Ti", 0.253, 0.1277, 0.8282], ["Ti", 0.6165, 0.9721, 0.8564], ["O", 0.2007, 0.7945, 0.6885], ["O", 0.4818, 0.7754, 0.9664], ["Ti", 0.7583, 0.3682, 0.7872], ["Ti", 0.8624, 0.9414, 0.9108], ["N", 0.7572, 0.9802, 0.8716], ["N", 0.3637, 0.6572, 0.7153], ["N", 0.8106, 0.7731, 0.8928], ["Ti", 0.427, 0.1433, 0.7421], ["O", 0.6415, 0.7425, 0.5517], ["O", 0.9991, 0.9825, 0.5415], ["Ti", 0.6823, 0.855, 0.6771], ["Ti", 0.6211, 0.5851, 0.7584], ["Ti", 0.7874, 0.1135, 0.5841], ["O", 0.2169, 0.5319, 0.8462], ["Hf", 0.1546, 0.7747, 0.5849], ["O", 0.0105, 0.2457, 0.9405], ["O", 0.8566, 0.42, 0.5036], ["Ti", 0.1372, 0.4927, 0.6412], ["Ti", 0.8567, 0.9533, 0.6476], ["Ti", 0.1732, 0.033, 0.7392], ["Ti", 0.627, 0.1953, 0.8147], ["O", 0.4907, 0.1368, 0.6339], ["O", 0.1243, 0.1359, 0.8687], ["O", 0.9295, 0.2264, 0.6828], ["O", 0.3579, 0.2367, 0.706], ["O", 0.9902, 0.8762, 0.8788], ["N", 0.1177, 0.1436, 0.6199], ["N", 0.3878, 0.4275, 0.6856], ["O", 0.5055, 0.5496, 0.9527], ["Hf", 0.6631, 0.3671, 0.6178], ["O", 0.9527, 0.675, 0.8272], ["Ti", 0.4151, 0.8428, 0.9265], ["N", 0.457, 0.7284, 0.8923], ["Ti", 0.1782, 0.4492, 0.5521], ["Ti", 0.5825, 0.6171, 0.5724], ["O", 0.1349, 0.0889, 0.7934], ["Hf", 0.4006, 0.3834, 0.5644], ["O", 0.0354, 0.555, 0.8923], ["O", 0.5432, 0.7049, 0.7783], ["Ti", 0.8436, 0.179, 0.7422], ["O", 0.7133, 0.1513, 0.7175], ["Ti", 0.8066, 0.7387, 0.9466], ["Ti", 0.5018, 0.048, 0.9459], ["O", 0.3636, 0.8941, 0.4919], ["O", 0.6479, 0.4281, 0.7519], ["O", 0.8699, 0.3237, 0.7449], ["O", 0.7716, 0.4103, 0.657], ["N", 0.6401, 0.3472, 0.8252], ["O", 0.2845, 0.5616, 0.935], ["O", 0.1408, 0.1396, 0.9772], ["Ti", 0.6543, 0.0107, 0.7436], ["Ti", 0.5294, 0.7054, 0.8401], ["Ti", 0.0268, 0.1584, 0.8214], ["N", 0.9004, 0.0751, 0.6194], ["Ti", 0.2882, 0.3646, 0.7195], ["O", 0.4642, 0.1917, 0.9457], ["Ti", 0.0102, 0.1163, 0.6607], ["O", 0.4527, 0.3405, 0.8339], ["Ti", 0.7597, 0.4911, 0.5416], ["Hf", 0.1405, 0.0356, 0.5719], ["N", 0.8415, 0.8544, 0.602], ["Hf", 0.8191, 0.0358, 0.8126], ["Ti", 0.2746, 0.8931, 0.6579], ["O", 0.5313, 0.377, 0.9051], ["O", 0.3601, 0.3996, 0.7699], ["O", 0.5145, 0.9488, 0.9031], ["O", 0.4263, 0.7899, 0.5611], ["O", 0.161, 0.9859, 0.9288], ["O", 0.5275, 0.0659, 0.7143], ["O", 0.3239, 0.0889, 0.7746], ["O", 0.4767, 0.0148, 0.538], ["O", 0.822, 0.8325, 0.6891], ["Ti", 0.0244, 0.3962, 0.7697], ["N", 0.7673, 0.1998, 0.7944], ["O", 0.2261, 0.9159, 0.8363], ["Ti", 0.5622, 0.6563, 0.9277], ["O", 0.9544, 0.7321, 0.7424], ["O", 0.5316, 0.5191, 0.8024], ["Hf", 0.4508, 0.236, 0.8844], ["O", 0.96, 0.7492, 0.9563], ["O", 0.4224, 0.831, 0.6744], ["N", 0.4801, 0.6467, 0.6176], ["O", 0.9477, 0.4927, 0.7285], ["N", 0.7122, 0.9922, 0.6635], ["O", 0.386, 0.9707, 0.9623], ["O", 0.0116, 0.2982, 0.8103], ["O", 0.5952, 0.8308, 0.8429], ["Hf", 0.3061, 0.4019, 0.8333], ["O", 0.947, 0.04, 0.9327], ["O", 0.7997, 0.8477, 0.5228], ["O", 0.1857, 0.7093, 0.7726], ["O", 0.2121, 0.8906, 0.5464], ["O", 0.4787, 0.2551, 0.5456], ["O", 0.7508, 0.6332, 0.7636], ["O", 0.0584, 0.5203, 0.5236], ["Hf", 0.4474, 0.5735, 0.6741], ["N", 0.4652, 0.5367, 0.5439], ["O", 0.086, 0.9233, 0.7468], ["O", 0.241, 0.2649, 0.82], ["O", 0.6155, 0.0452, 0.9749], ["O", 0.2814, 0.7344, 0.6174], ["O", 0.8572, 0.5828, 0.5633], ["N", 0.0841, 0.6005, 0.9854], ["O", 0.3561, 0.8596, 0.7652], ["O", 0.1915, 0.3564, 0.6657], ["N", 0.2742, 0.496, 0.5932], ["O", 0.8393, 0.4687, 0.8042], ["O", 0.233, 0.6843, 0.5376], ["Hf", 0.46, 0.7827, 0.7336], ["O", 0.2895, 0.0755, 0.5614], ["O", 0.1062, 0.1211, 0.7077], ["O", 0.368, 0.3723, 0.9835], ["N", 0.6413, 0.0255, 0.8008], ["O", 0.6049, 0.8717, 0.7264], ["O", 0.9648, 0.9813, 0.6851], ["O", 0.046, 0.5221, 0.7962], ["O", 0.8322, 0.171, 0.5387], ["N", 0.6126, 0.8269, 0.6257], ["Ti", 0.8985, 0.7951, 0.8473], ["Hf", 0.1534, 0.8762, 0.8865], ["O", 0.7121, 0.3568, 0.5573], ["O", 0.9418, 0.1053, 0.7728], ["N", 0.6091, 0.602, 0.8739], ["O", 0.7984, 0.991, 0.7481], ["O", 0.1704, 0.5637, 0.6868], ["O", 0.706, 0.2063, 0.6165], ["Hf", 0.6256, 0.1361, 0.6648], ["O", 0.1472, 0.3742, 0.7459], ["O", 0.5754, 0.6113, 0.7053], ["Hf", 0.4282, 0.1367, 0.5784], ["O", 0.5823, 0.293, 0.6712], ["Hf", 0.9061, 0.6039, 0.7699], ["O", 0.3554, 0.119, 0.8671], ["Hf", 0.3956, 0.4458, 0.9313], ["Ti", 0.4689, 0.8067, 0.6201], ["Ti", 0.4397, 0.3059, 0.655], ["O", 0.925, 0.0979, 0.8513], ["Hf", 0.3049, 0.6501, 0.8822], ["O", 0.8505, 0.5794, 0.9516], ["Hf", 0.3491, 0.6327, 0.5751], ["O", 0.1498, 0.913, 0.6188], ["O", 0.3222, 0.3378, 0.8929], ["Ti", 0.2668, 0.7999, 0.8017], ["N", 0.6711, 0.6866, 0.9729], ["O", 0.092, 0.6126, 0.6039], ["Ti", 0.7045, 0.8624, 0.5789], ["N", 0.0138, 0.7517, 0.5498], ["N", 0.6632, 0.5673, 0.5104], ["N", 0.2706, 0.365, 0.525], ["O", 0.8004, 0.8902, 0.9595], ["O", 0.159, 0.7206, 0.8605], ["O", 0.1121, 0.3617, 0.5886]]}, "definitions": "The barrier for holes is the channel's valence edge less the insulator's, and that for electrons is the insulator's conduction edge less the channel's. By our own rule, the glass's valence edge passes over one filled level for every 20 anions, which in oxides usually puts it 0.2 to 0.7 eV under the highest, and with nitrogen can put it further. Its conduction edge passes over up to as many empty levels that are spread over fewer than ten atoms.", "notes_on_the_results": {"caveats": ["The channel has next to no gap in this calculation, and any that the real one has would lower the barrier for electrons."]}, "run_times": ["r²SCAN and HSE06 on the channel's crystal in our DFT code (8 atoms): 296 s on 16 vCPUs (Intel Xeon).", "melt, quench and vibrations of the glass with PET-MAD, 6 runs (104 atoms): 1,839 to 2,448 s each on 4 vCPUs (AMD EPYC).", "r²SCAN relaxation of the glass in our DFT code, 6 runs (104 atoms): 290 to 1,022 s each on 16 vCPUs (AMD EPYC, Intel Xeon).", "levels of the glass in our DFT code, once with HSE06 and twice with dielectric-dependent PBE0, 6 runs (104 atoms): 372 to 764 s each on 16 vCPUs (AMD EPYC, Intel Xeon).", "melt and quench of the insulator on the channel with PET-MAD, 10 runs (268 atoms): 1,171 to 1,939 s each on 16 vCPUs (AMD EPYC).", "r²SCAN relaxation of the stack in our DFT code, 10 runs (268 atoms): 574 to 1,452 s each on 16 vCPUs (AMD EPYC, Intel Xeon)."]}